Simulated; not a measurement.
{"formula": "Sc4NiZn3", "space_group": "P4/mmm", "property": "electric field gradients and quadrupole couplings", "method": {"name": "r²SCAN", "program": "our DFT code", "known_error": "In our tests on 74 crystals, 83 quadrupole couplings of various elements lay typically 10% from the measured ones, and within 25% four times in five, though small ones can be far off."}, "notes": ["The gradients are for atoms at rest. Vzz is the tensor's principal value of largest size. A coupling is the size of eQVzz/h, for the isotope's tabulated quadrupole moment Q (Stone, IAEA, INDC(NDS)-0833, 2021). A site's number counts its element's sites in the structure's order.", "The gradient at Ni is less sure than the known error says. In our repeats of gradients over 0.3 × 10²¹ V/m² that passed our other checks, our DFT code's and VASP's sizes differed by over a quarter at 17 of 48 sites of Ni and 12 of 44 of Ir, against 4% of all others."], "caution": "Some of these results are doubtful; see the notes after them.", "values": {"sites": {"Sc1": {"Vzz_1e21_V_per_m2": 0.33, "asymmetry": 0.0, "Vzz_axis": "along c (towards a neighbouring Sc)", "isotope": "45Sc", "quadrupole_coupling_size_MHz": 1.73, "highest_NQR_line_MHz": 0.372}, "Sc2": {"Vzz_1e21_V_per_m2": -0.17, "asymmetry": 0.0, "Vzz_axis": "along c", "isotope": "45Sc", "quadrupole_coupling_size_MHz": 0.92, "highest_NQR_line_MHz": 0.197}, "Ni": {"Vzz_1e21_V_per_m2": -0.31, "asymmetry": 0.0, "isotope": "61Ni", "quadrupole_coupling_size_MHz": 1.23, "highest_NQR_line_MHz": 0.617}, "Zn1": {"Vzz_1e21_V_per_m2": -0.26, "asymmetry": 0.0, "isotope": "67Zn", "quadrupole_coupling_size_MHz": 0.771, "highest_NQR_line_MHz": 0.231}, "Zn2": {"Vzz_1e21_V_per_m2": 0.07, "asymmetry": 0.0, "isotope": "67Zn", "quadrupole_coupling_size_MHz": 0.194, "highest_NQR_line_MHz": 0.058}}}, "structure": {"cell": {"a": 3.271, "c": 13.236}, "sites": [["Sc", "2g", 0, 0, 0.1143], ["Sc", "2g", 0, 0, 0.3713], ["Ni", "1c", 0.5, 0.5, 0], ["Zn", "1d", 0.5, 0.5, 0.5], ["Zn", "2h", 0.5, 0.5, 0.2436]], "relaxed_in": "r²SCAN", "starting_structure": "a calculated one from the Alexandria database"}, "ground_state": {"method": "r²SCAN", "program": "our DFT code", "energy_above_hull_meV_per_atom": 4, "magnetic_order": "none"}, "notes_on_the_results": {"notes": ["At Sc2, a coarser mesh of k-points changes the gradient by 9%.", "At Ni, Zn1 and Zn2, a coarser mesh of k-points may change the gradient by up to a quarter, or by 0.04 × 10²¹ V/m² where it is small."]}, "run_times": {"this_property": ["Our DFT code, r²SCAN single point with electric field gradients (8 atoms, 2,704 k-points): 18 s on 16 vCPUs (AMD EPYC).", "Our DFT code, r²SCAN single point with electric field gradients (8 atoms, 1,350 k-points): 34 s on 4 vCPUs (AMD EPYC).", "Together these used 7.1 vCPU-minutes."]}}